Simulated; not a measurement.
{"formula": "TaV5S2", "space_group": "Immm", "property": "magnetic ordering temperature, exchange couplings and magnons", "method": {"name": "r²SCAN linear response, with a classical Monte Carlo", "program": "The DFT code and UppASD 6.0.2"}, "notes": ["The spins are turned slightly, with all the electrons free to relax, and the energy is mapped on E = −Σ J e·e over pairs of unit vectors, so a positive J favours parallel spins.", "The model leaves out anisotropy, which can hold a collinear order against a small gain.", "The Curie–Weiss temperature is much rougher than an ordering temperature, and can have the wrong sign where couplings compete.", "A coupling's neighbours are the number of such pairs that an atom of its first site has, on average.", "An element's sites are numbered as they come in the structure.", "The values leave out spin–orbit coupling."], "caution": "Some of these results are doubtful; see the notes after them.", "values": {"neel_temperature_K": null, "mean_field_temperature_K": null, "curie_weiss_temperature_K": 6.6, "model_keeps_the_order": false, "magnon_bandwidth_meV": null, "mean_spins_with_what_they_induce_μB": {"V2": 0.29}, "chief_couplings": [{"pair": "V2–V2", "distance_Å": 3.04, "neighbours": 1, "spins": "parallel", "J_meV": 7.04}, {"pair": "V2–V2", "distance_Å": 3.08, "neighbours": 2, "spins": "opposed", "J_meV": -1.97}, {"pair": "V2–V2", "distance_Å": 3.09, "neighbours": 1, "spins": "parallel", "J_meV": -3.22}, {"pair": "V2–V2", "distance_Å": 3.12, "neighbours": 1, "spins": "opposed", "J_meV": -3.25}, {"pair": "V2–V2", "distance_Å": 3.12, "neighbours": 2, "spins": "parallel", "J_meV": -0.51}, {"pair": "V2–V2", "distance_Å": 4.35, "neighbours": 1, "spins": "opposed", "J_meV": -1.46}, {"pair": "V2–V2", "distance_Å": 4.35, "neighbours": 2, "spins": "parallel", "J_meV": 1.43}, {"pair": "V2–V2", "distance_Å": 4.35, "neighbours": 4, "spins": "opposed", "J_meV": -0.2}, {"pair": "V2–V2", "distance_Å": 4.39, "neighbours": 1, "spins": "opposed", "J_meV": 1.83}, {"pair": "V2–V2", "distance_Å": 4.39, "neighbours": 2, "spins": "parallel", "J_meV": 0.5}]}, "structure": {"cell": {"a": 3.119, "b": 6.133, "c": 11.557}, "sites": [["Ta", "2a", 0, 0, 0], ["V", "2d", 0.5, 0, 0.5], ["V", "8l", 0, 0.2478, 0.3648], ["S", "4j", 0.5, 0, 0.2873]], "relaxed_in": "r²SCAN", "starting_structure": "a calculated one from the Alexandria database"}, "ground_state": {"method": "r²SCAN", "program": "dft", "energy_above_hull_meV_per_atom": 146, "magnetic_order": "antiferromagnetic", "kind_of_order_is_decided_in_this_method": false}, "notes_on_the_results": {"notes": ["In this calculation it is a metal.", "All of one atom's couplings add up to: V2 +16.1 meV. In such a sum each counts as positive where it favours this order. The model fades them out between 12 and 24 Å, and each sum is of the faded ones, though the chief couplings are given whole. In the model, parallel spins lie 7.2 meV per spin above this order, with the structure held.", "Cooled in UppASD, the model ends in another collinear order, 2.7 meV per spin below this order. That gain is 24.9% of the cooled state's energy. In that state the V2–V2 pairs at 3.09 Å that are parallel in this order have a mean cosine of −1.00, and the V2–V2 pairs at 4.35 Å that are parallel in this order have a mean cosine of −1.00.", "In a classical Monte Carlo (UppASD) the cooled state orders at 46 K, against 83 K in mean field. Since that state isn't the collinear order that was calculated, neither of its temperatures is given as a value. Couplings from small turns may not hold so far from the calculated order, so they suggest only that turning some spins would lower it. Moments this small change their size as they turn, which the model leaves out, so the temperatures may be wrong by a factor of two or more.", "The response is on a k-mesh of 1,080 points, with a smearing of 0.1 eV.", "A metal's distant couplings converge slowly. In our test on 142 metals of up to 16 atoms, by the force theorem, a k-mesh 1.5 times as fine, with the couplings faded out by 36 Å, changed the mean-field temperature by a median 1%. It changed those stiffnesses and magnon speeds that we would give as values by a median 3%, and one in ten by over 14%, and it reversed the order's stability against small turns in 9 of the metals.", "The remaining notes are on the crystal's structure and ground state.", "The magnetic order is undecided, since the lowest states are too close to rank with confidence. DFT often gives a metal weak moments that the real one lacks, so this one's may not be real."]}, "run_times": {"this_property": ["r²SCAN single point (8 atoms, 135 k-points, spin-polarised, light settings): 16 s on 4 vCPUs (Intel Xeon).", "r²SCAN single point with exchange couplings (8 atoms, 1,080 k-points, spin-polarised): 23 min on 16 vCPUs (Intel Xeon).", "UppASD, classical Heisenberg Monte Carlo temperature scan with the model's ground state (4 spins and 4,220 couplings per cell, supercells of some thousands of spins): 9.8 min on 4 vCPUs (AMD EPYC).", "Together these used 6.8 vCPU-hours."]}}